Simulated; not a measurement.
{"formula": "C9H9ClO", "space_group": "Fdd2", "property": "orbital make-up of the electronic states", "method": {"name": "r²SCAN+rVV10, with Löwdin's projections of the states", "program": "our DFT code", "known_error": "In our tests on 61 crystals, our DFT code and VASP agreed within 0.05 eV on a centre and 1 point on a share nine times in ten, but another choice of orbitals often changes a share by 10 to 60% of itself, and typically moves a centre by 0.1 eV, or by 0.3 for an early metal's d and 0.7 for a metal's p."}, "notes": ["Our DFT code projects the states on free atoms' orbitals, made orthogonal by Löwdin's method, and our own script averages over energy, so counts and shares are approximate.", "A shell's centre is the mean energy of the middle 80% of its filled states, over all its element's atoms, and its marks are the means around their 10% and 90% points. Its count includes its share of the bonds, so a formally empty shell has one too.", "What a shell has below the lowest energy that is counted, as in the 2s bands of N, O and F, is left out, so its count can be short.", "Energies are from the valence-band top, and states are counted down to −12 eV. A shell may have gaps between its marks, so its centre is a mean and needn't be a level. Weight in a distant band can pull a mark far out, and the centre too.", "The shares of the highest filled and the lowest empty state are means over any states that are degenerate with them. Those within 0.3 eV can differ, since a flatter band nearby can outweigh that state.", "The rest of the states lies in shells that aren't named, such as most elements' outer s, or in no orbital, as between the atoms.", "The remaining notes are on the crystal's structure and ground state.", "In a crystal of molecules, the gap in r²SCAN+rVV10 was typically 35 to 45% narrower than by G₀W₀ in our tests."], "structure": {"cell": {"a": 18.364, "b": 44.989, "c": 3.807}, "sites": [["C", "16b", 0.0411, 0.1872, 0], ["C", "16b", 0.0547, 0.2166, 0.9169], ["C", "16b", 0.0745, 0.1338, 0.0167], ["C", "16b", 0.079, 0.4522, 0.9159], ["C", "16b", 0.0914, 0.165, 0.9166], ["C", "16b", 0.0937, 0.4227, 0.9974], ["C", "16b", 0.0973, 0.0786, 0.9879], ["C", "16b", 0.1199, 0.2237, 0.7512], ["C", "16b", 0.1242, 0.3595, 0.1573], ["H", "16b", 0.0088, 0.319, 0.6343], ["H", "16b", 0.0157, 0.2338, 0.9807], ["H", "16b", 0.029, 0.4584, 0.7843], ["H", "16b", 0.0451, 0.0746, 0.8585], ["H", "16b", 0.0539, 0.4059, 0.9264], ["H", "16b", 0.072, 0.3635, 0.2893], ["H", "16b", 0.0887, 0.0756, 0.2693], ["H", "16b", 0.1142, 0.3117, 0.1487], ["H", "16b", 0.1116, 0.362, 0.8787], ["O", "16b", 0.0199, 0.1283, 0.1904], ["Cl", "16b", 0.113, 0.0105, 0.3916]], "relaxed_in": "r²SCAN+rVV10", "starting_structure": "a measured one from the Crystallography Open Database"}, "values": {"filled_shells": {"C 2p": {"electrons_per_atom": 2.8, "centre_eV": -4.52, "lower_mark_eV": -8.9, "upper_mark_eV": -1.0}, "H 1s": {"electrons_per_atom": 0.7, "centre_eV": -5.11, "lower_mark_eV": -9.9, "upper_mark_eV": -2.6}, "O 2p": {"electrons_per_atom": 4.6, "centre_eV": -3.01, "lower_mark_eV": -6.6, "upper_mark_eV": -0.2}, "Cl 3p": {"electrons_per_atom": 5.1, "centre_eV": -3.03, "lower_mark_eV": -6.4, "upper_mark_eV": -1.2}}, "shares_within_0.3_eV_of_the_valence_band_top_percent": {"O 2p": 60, "C 2p": 31, "Cl 3p": 3, "H 1s": 2, "the rest": 4}, "shares_within_0.3_eV_of_the_conduction_band_bottom_percent": {"C 2p": 73, "O 2p": 17, "H 1s": 4, "Cl 3p": 2, "the rest": 4}, "shares_of_the_highest_filled_state_percent": {"O 2p": 66, "C 2p": 27, "H 1s": 2, "Cl 3p": 1, "the rest": 4}, "shares_of_the_lowest_empty_state_percent": {"C 2p": 73, "O 2p": 17, "H 1s": 3, "Cl 3p": 2, "the rest": 4}}, "ground_state": {"method": "r²SCAN+rVV10", "program": "our DFT code", "energy_above_hull_meV_per_atom": 173, "magnetic_order": "none"}, "notes_on_the_results": {"notes": ["The remaining notes are on the crystal's structure and ground state.", "Its volume ends 6% smaller than in the measured structure from which it began. The calculation leaves out thermal and zero-point expansion."]}, "run_times": {"this_property": ["Our DFT code, r²SCAN+rVV10 single point with density of states (80 atoms, 7×7×7 k-mesh, 15×15×15 k-mesh for the density of states): 26 min on 16 vCPUs (AMD EPYC)."]}}